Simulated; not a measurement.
{"formula": "Mg(BF4)2", "space_group": "C2/c", "property": "relaxed structure and formation energy", "method": {"name": "r²SCAN+rVV10", "program": "dft", "known_error": "On crystals of molecules or chains in our tests, it missed measured formation enthalpies by 0.07 eV per atom and volumes by 3% on average; but in 131 F-rich crystals, r²SCAN+rVV10, mostly without a U, made every volume smaller than the measured one, by 6% on average. Its competing phases and elements may have used any of our builds. Put on one zero, their energies agreed within 0.13 meV per atom in nine of ten, but about one magnetic run in fifty ended in another state."}, "notes": ["The hull is built from a list of measured and predicted phases of these elements, in the same method. Most of those were relaxed by a learned potential and then loosely by DFT, which in a few left the potential's cell as it was.", "A label such as F1 counts that element's sites, in the structure's order.", "The formation energy is relative to hcp Mg, α-rhombohedral B and F₂ molecules.", "The gap of a halide in r²SCAN+rVV10 is typically 25 to 35% too narrow, by our tests."], "caution": "Some of these results are doubtful; see the notes after them.", "values": {"formation_energy_eV_per_atom": -3.252, "energy_above_hull_meV_per_atom": 65, "cohesive_energy_eV_per_atom": 5.21, "band_gap_eV": 9.11, "gap_is_direct": true, "least_direct_gap_eV": 9.11, "density_g_per_cm3": 2.56, "volume_Å3_per_atom": 11.67, "magnetic_order": "none", "dimensions_of_bonding": 1, "is_polar": false, "nearest_neighbours_Å": {"B–F": 1.34, "Mg–F": 1.95}, "neighbours": {"Mg": "6 F (2 at 1.95, 2 at 2.02 and 2 at 2.05 Å) [MgF₆ octahedron, angles 66 to 106°]", "B": "4 F (1 at 1.34 and 3 at 1.43 Å)", "F1": "1 B at 1.43 Å and 1 Mg at 2.05 Å", "F2": "1 B at 1.43 Å and 1 Mg at 1.95 Å", "F3": "1 B at 1.43 Å and 1 Mg at 2.02 Å", "F4": "1 B at 1.34 Å"}, "lowest_mixture_of_other_formulas": [{"formula": "Mg(BF4)F", "space_group": "C2/c", "share_of_atoms": 0.636, "formation_energy_eV_per_atom": -3.419, "structure_is_from": "Alexandria"}, {"formula": "BF3", "space_group": "P2_1/c", "share_of_atoms": 0.364, "formation_energy_eV_per_atom": -3.015, "structure_is_from": "the Materials Project"}], "energy_above_that_mixture_meV_per_atom": 20}, "structure": {"cell": {"a": 12, "b": 6.31, "c": 8.956, "beta": 130.81}, "sites": [["Mg", "4e", 0, -0.006, 0.25], ["B", "8f", 0.0912, 0.2531, 0.5366], ["F", "8f", 0.0532, 0.2314, 0.1507], ["F", "8f", 0.0832, 0.2154, 0.6865], ["F", "8f", 0.1657, 0.0783, 0.533], ["F", "8f", 0.1531, 0.4409, 0.5605]], "relaxed_in": "r²SCAN+rVV10", "before_relaxation": {"source": "a calculated one from the Alexandria database", "space_group": "C2/c", "cell": {"a": 12.546, "b": 6.874, "c": 9.075, "beta": 126.64}, "sites": [["Mg", "4e", 0, 0.0299, 0.25], ["B", "8f", 0.0997, 0.2347, 0.5538], ["F", "8f", 0.0307, 0.2479, 0.1203], ["F", "8f", 0.0829, 0.1689, 0.6898], ["F", "8f", 0.158, 0.0772, 0.5168], ["F", "8f", 0.1705, 0.401, 0.6059]]}}, "notes_on_the_results": {"notes": ["DFT reaches this structure both by itself and after a learned potential has taken the relaxation's first steps. No distortion of lower symmetry was looked for, except any that an order of spins or orbitals brings, so the crystal may be unstable against one.", "The crystal's relaxation moved far from the starting structure.", "Through its 6 F, Mg shares edges with 2 B, and corners with 2 B. Through its 4 F, B shares an edge with 1 Mg, and a corner with 1 Mg.", "The strongest bonds, judged by their lengths, form chains, and the shortest contact between those is F–F at 2.76 Å.", "The crystal lies 65 meV per atom above another structure of this formula, one built by analogy with a form of BaB₂F₈, in space group P-3m1. That structure has a formation energy of −3.317 eV per atom and 11.2 Å³ per atom, and is listed with 11 atoms in its primitive cell. On its own mesh of k-points, that structure's gap is 9.3 eV in r²SCAN+rVV10.", "No moments survive from a start with parallel spins.", "The band gap is direct, at Γ."]}, "run_times": {"relaxation_and_ground_state": ["The learned potential PET-MAD, first guess at the structure, which DFT may not use (22 atoms): 16 s on 4 vCPUs (Intel Xeon).", "r²SCAN+rVV10 single point, 2 runs (22 atoms, 36 k-points, spin-polarised): 6 to 7 s each on 16 vCPUs (AMD EPYC).", "r²SCAN+rVV10 relaxation, 5 runs (22 atoms): from 7 s (36 k-points, 4 steps) to 14 s (36 k-points, 10 steps) on 16 vCPUs (AMD EPYC), summing to 50 s.", "r²SCAN+rVV10 single point with band energies, 2 runs (22 atoms, 45 k-points): 6 s (bands at 16 k-points) and 10 s (bands at 106 k-points) on 16 vCPUs (AMD EPYC).", "Together these used 22 vCPU-minutes."]}}